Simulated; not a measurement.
{"fragment": "PtF5", "formula": "PtF5", "face": "Pt(111)", "about": "Part of a network of reactions for the thermal atomic layer deposition of Pt on itself. The slab was cut from the crystal at rev-vdW-DF2's lattice (a = 3.954 Å), and is 6.8 Å thick, with its lowest 50% of atoms held. In rev-vdW-DF2's tests of this slab with Cl, CO and an adatom, a finer k-mesh than the energies' moved an energy of adsorption by up to 0.02 eV (1.5%), a wider cell (where the site was the same) by 0.03 eV (1.7%), and more held layers by 0.04 eV (2.7%), where the percentages are of those energies' mean size.", "method": "Plane-wave PAW DFT. rev-vdW-DF2 made the structures and vibrations, from starts that learned potentials proposed, and r²SCAN+rVV10, optB88-vdW and RPBE are single points on those structures. optB88-vdW is close kin to rev-vdW-DF2, so their agreement shows little, and RPBE has no dispersion, so it binds large fragments too weakly. A star marks what is adsorbed. Each fragment is alone in its cell on a clean face, where a film that grows is crowded and rough. Energies are electronic, with no zero-point energy unless they say so. The slab is Pt76, with its lowest 38 atoms held, in a cell of 1.29 nm² by 25 Å, with a dipole correction. Its k-mesh is 2×2 shifted for structures and 3×3 shifted for energies, which are extrapolated from a Gaussian smearing of 0.2 eV. Each energy had a search for lower electronic states. rev-vdW-DF2's also tested for a magnet, and the other methods have spin only where it found one. Free molecules and solids were relaxed in rev-vdW-DF2 too, in cells and meshes of their own, and each method has one cutoff for them and the slab. Atoms count as bonded within 1.22 times the sum of their covalent radii plus 0.1 Å, and hollows of different stacking aren't told apart. Wavenumbers are with the slab held still, so by the reduced mass the stretch of a bond to one of its atoms is too low, by up to about half where that atom is much the lighter.", "search": "The learned potential PET-MAD relaxed 112 starts, which were made by docking it at random sites. It then tried 96 changes to the lowest. Another learned potential relaxed 144 more starts. DFT relaxed 5 of the proposed structures.", "known_errors": ["Against 9 binding energies of H, O and small molecules on Ru, Rh and Ir, derived from measurements, the mean absolute error was 0.33 eV (29% of the mean size) in rev-vdW-DF2, 0.49 (43%) in r²SCAN+rVV10, 0.33 (29%) in optB88-vdW and 0.29 (25%) in RPBE. In rev-vdW-DF2, all of them were too strong. RPBE's error is mostly that of NH₃ and two alkanes, which it binds too weakly or not at all. In rev-vdW-DF2, 7 differences between them of over 0.2 eV (0.61 on average) were 25% off, and 100% had the right sign. So rev-vdW-DF2 missed our pass mark (0.2 eV and 25%, with differences under 50% off and 85% right in sign). Trends between faces are barely tested. No measured case had a halogen, a precursor or a large ligand, or was on Mo or a compound.", "In all 26 whole reactions that were checked against tabulated enthalpies (of metal halides, carbonyls and RuO₄), all four methods put the way from the gaseous precursor to the film too far uphill, by a mean 1.6 to 1.9 eV a molecule (47% to 57% of the mean size). Their spread doesn't show this error, and how it's shared among the steps is unknown.", "A random 75 early fragments were searched again, about three times as hard and from another seed. In rev-vdW-DF2 that found a state over 0.1 eV lower (3% of a mean formation energy) in 6 of them, by at most 0.8 eV. The larger ones among them had had about 50 to 65 starts on PET-MAD, where later ones have 112."], "first_starts_that_became_something_else_on_PET-MAD": {"PtF4* + F*": 13}, "adsorption_energy_eV": {"reaction": "PtF5(g) → PtF5*", "unpaired_electrons_in_the_gas": 1, "rev-vdW-DF2": -3.57, "r²SCAN+rVV10": -4.24, "optB88-vdW": -3.69, "RPBE": -2.23, "range": "2.01 eV, 59% of their mean size (0.67 eV without RPBE)", "signs": "agree"}, "formation_energy_eV": {"reaction": "Pt(solid) + 5 HF(g) → PtF5* + 2.5 H2(g)", "rev-vdW-DF2": 4.29, "r²SCAN+rVV10": 3.75, "optB88-vdW": 3.86, "RPBE": 5.37, "range": "1.62 eV, 38% of their mean size (0.54 eV without RPBE)", "signs": "agree"}, "desorption": {"about": "Whole, by detailed balance with an ideal gas, assuming that every collision sticks with no barrier, on 15 sites a nm². It may react sooner. The adsorbate's atoms vibrate harmonically on a rigid slab, with imaginary modes and those under 50 cm⁻¹ raised to that, which understates the entropy of what is loosely bound.", "°C": [200, 300, 400], "rev-vdW-DF2_zero_point_change_on_adsorbing_eV": 0.01, "free_energy_of_adsorption_at_10_Pa_eV": {"rev-vdW-DF2": [-2.15, -1.87, -1.59], "r²SCAN+rVV10": [-2.83, -2.55, -2.27], "optB88-vdW": [-2.28, -2.0, -1.72], "RPBE": [-0.82, -0.54, -0.26]}, "log10_rate_constant_per_s": {"rev-vdW-DF2": [-19.2, -12.8, -8.3], "r²SCAN+rVV10": [-26.5, -18.8, -13.4], "optB88-vdW": [-20.6, -13.9, -9.3], "RPBE": [-5.0, -1.1, 1.7], "range": [21.5, 17.7, 15.1], "range_without_RPBE": [7.3, 6.0, 5.1]}}, "in_rev-vdW-DF2": {"bonded": "Pt to 1 Pt; F to 1 Pt (×2)", "bonds_to_the_slab_Å": {"Pt1–Pt(s)": [2.54], "F4–Pt(s)": [2.2], "F6–Pt(s)": [2.2]}, "own_bonds_Å": {"Pt1–F2": 1.96, "Pt1–F3": 1.94, "Pt1–F4": 2.01, "Pt1–F5": 1.94, "Pt1–F6": 2.01}, "bader_charge_e": -1.0, "bader_charges_e": {"Pt1": 1.63, "F2": -0.5, "F3": -0.53, "F4": -0.54, "F5": -0.53, "F6": -0.54}, "work_function_eV": {"clean": 5.95, "with_it": 7.39}, "d_band_centre_of_the_bonded_atoms_when_clean_eV": -2.18, "largest_move_of_a_slab_atom_Å": 0.1, "wavenumbers_cm-1": "28 37 60 104 113 127 161 173 195 219 228 299 312 444 448 531 553 554", "structure_Å": "Pt1 0.00 0.00 2.41; F2 0.41 0.05 4.33; F3 -1.19 -1.52 2.58; F4 1.59 -1.21 2.16; F5 -1.49 1.22 2.57; F6 1.28 1.54 2.15; Pt(s) -0.50 -0.06 -0.08; Pt(s) 2.12 -1.20 0.02; Pt(s) 1.78 1.65 0.02"}, "run_times": ["a search for a fragment's poses with the learned potential PET-MAD (82 atoms): 833 s on 16 vCPUs (Intel Xeon).", "relaxations with a learned potential, and not DFT (82 atoms): 13 s on one shared H100.", "rev-vdW-DF2 relaxation of a slab, 6 runs (76 to 82 atoms): 85 to 784 s each on 16 vCPUs (AMD EPYC, Intel Xeon).", "rev-vdW-DF2 single point on a slab, with a search for lower electronic states, 3 runs (76 to 82 atoms): 26 to 688 s each on 16 vCPUs (AMD EPYC, Intel Xeon).", "r²SCAN+rVV10 single point on a slab, with a search for lower electronic states, 2 runs (76 to 82 atoms): 201 to 473 s each on 16 vCPUs (AMD EPYC, Intel Xeon).", "optB88-vdW single point on a slab, with a search for lower electronic states, 2 runs (76 to 82 atoms): 106 to 114 s each on 16 vCPUs (AMD EPYC, Intel Xeon).", "RPBE single point on a slab, with a search for lower electronic states, 2 runs (76 to 82 atoms): 64 to 88 s each on 16 vCPUs (AMD EPYC, Intel Xeon).", "rev-vdW-DF2 force constants of an adsorbate by finite differences in the DFT code (82 atoms): 3,020 s on 16 vCPUs (Intel Xeon)."]}